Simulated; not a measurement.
{"formula": "C10H9I3N2", "space_group": "P-1", "property": "spin–orbit splittings at the band edges", "method": {"name": "r²SCAN with spin–orbit coupling", "program": "dft", "known_error": "In our tests on 11 semiconductors with no atom heavier than tellurium, r²SCAN's split-off energies were typically 5% under the measured ones (in Carrier and Wei, arXiv:cond-mat/0403409), while its gaps are usually too narrow, and its spin splittings have had only one test against measurement (Sakano et al., arXiv:1205.3005)."}, "notes": ["The bands, and so the gap, were made self-consistent with spin–orbit coupling, with no atom moved.", "The crystal has an inversion, which with time reversal keeps every level twofold, so no band's spins are split.", "Coordinates of k are in the reciprocal axes of the conventional cell.", "The remaining notes are on the crystal's structure and ground state.", "With spin–orbit coupling a gap in r²SCAN+rVV10 is usually too narrow, so it needn't be nearer the real one than the gap without."], "caution": "The crystal's structure or ground state is in some doubt; see the notes after the results.", "values": {"r²SCAN_gap_without_the_coupling_eV": 1.59, "r²SCAN_gap_with_the_coupling_eV": 1.44, "valence_top_at": "near k = (0.33, −0.25, 0.46)", "conduction_bottom_at": "zone-boundary point k = (0.5, −0.5, 0.5)", "valence_spin_splitting_meV": 0, "valence_spin_splitting_coefficient_α_eV_Å": 0, "conduction_spin_splitting_meV": 0, "conduction_spin_splitting_coefficient_α_eV_Å": 0}, "structure": {"cell": {"a": 8.76, "b": 9.647, "c": 9.451, "alpha": 109.05, "beta": 101.63, "gamma": 110.85}, "sites": [["C", "2i", 0.1102, 0.1734, 0.3776], ["C", "2i", 0.118, 0.0349, 0.3825], ["C", "2i", 0.1665, 0.4867, 0.3533], ["C", "2i", 0.172, 0.6335, 0.3585], ["C", "2i", 0.2299, 0.4792, 0.4971], ["C", "2i", 0.2357, 0.3289, 0.4974], ["C", "2i", 0.29, 0.619, 0.6408], ["C", "2i", 0.2872, 0.7595, 0.6349], ["C", "2i", 0.3688, 0.1957, 0.6163], ["C", "2i", 0.3674, 0.3385, 0.6178], ["H", "2i", 0.006, 0.1592, 0.2815], ["H", "2i", 0.0245, 0.9109, 0.2939], ["H", "2i", 0.1184, 0.3827, 0.2379], ["H", "2i", 0.1283, 0.6446, 0.2487], ["H", "2i", 0.2437, 0.9345, 0.5006], ["H", "2i", 0.3355, 0.6191, 0.7562], ["H", "2i", 0.3325, 0.8697, 0.7446], ["H", "2i", 0.4662, 0.1953, 0.7074], ["H", "2i", 0.4688, 0.4557, 0.7124], ["N", "2i", 0.2316, 0.7675, 0.4965], ["N", "2i", 0.2449, 0.0489, 0.5008], ["I", "2i", 0.2383, 0.4478, 0.9671], ["I", "2i", 0.2633, 0.1693, 0.0182], ["I", "2i", 0.2691, 0.8804, 0.061]], "relaxed_in": "r²SCAN+rVV10", "starting_structure": "a measured one from the Crystallography Open Database"}, "ground_state": {"method": "r²SCAN+rVV10", "program": "dft", "energy_above_hull_meV_per_atom": 220, "magnetic_order": "none"}, "notes_on_the_results": {"notes": ["Without the coupling, neither edge is a threefold level that lies clear of the other bands, so no split-off energy is given.", "The remaining notes are on the crystal's structure and ground state.", "In our tests on crystals of molecules, so narrow a gap in r²SCAN+rVV10 was typically 25 to 40% narrower than HSE06's, which may itself be too narrow."]}, "run_times": {"this_property": ["r²SCAN single point, 2 runs (48 atoms): 9 s (18 k-points) and 26 s (64 k-points) on 16 vCPUs (Intel Xeon).", "r²SCAN single point with band energies, 4 runs (48 atoms, 18 k-points): from 15 s (bands at 15 k-points) to 29 s (bands at 77 k-points) on 16 vCPUs (Intel Xeon), summing to 88 s.", "r²SCAN+SOC single point with band energies (48 atoms, 18 k-points, with a search for the band edges over many further k-points): 40 s on 16 vCPUs (Intel Xeon).", "Together these used 43 vCPU-minutes."]}}